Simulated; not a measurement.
{"formula": "Pb4O(BO3)(PO4)", "space_group": "P2_1/c", "property": "point defect", "of": {"defect": "S on O's site", "site": ["O", "4e", 0.2098, 0.7202, 0.1639]}, "method": {"name": "r²SCAN supercell at one k-point, searched from several starting structures in PBEsol, corrected for its size, and set against HSE06's band edges", "program": "VASP 6.6.1, with our DFT code for the band edges and the permittivity, and pydefect 0.10.1 for the correction"}, "notes": ["The remaining notes are on the crystal's structure and ground state.", "The gap in r²SCAN is typically 20 to 30% too narrow, by our tests.", "With spin–orbit coupling a gap in r²SCAN is usually too narrow, so it needn't be nearer the real one than the gap without."], "caution": "Some of these results are doubtful; see the notes after them.", "values": {"host_band_gap_eV": 3.91, "stable_charges": [4, 2, 0], "further_charges_may_be_stable": true, "transition_levels": [{"charges": "+4/+2", "above_valence_band_eV": 0.73, "below_conduction_band_eV": 3.19}, {"charges": "+2/0", "above_valence_band_eV": 0.86, "below_conduction_band_eV": 3.06}], "formation_energy_with_fermi_level_at_valence_band_top_eV": {"+4": -2.09, "+2": -0.64, "0": 1.07}, "formation_energy_with_fermi_level_in_mid_gap_eV": 1.07, "growth_for_these_energies": {"favours_the_defect": "most", "chemical_potentials_from_elements_at_0_K_eV": {"S": -1.33, "O": -2.56}, "in_equilibrium_with": ["solid Pb₂B₂O₅ from the Materials Project", "solid Pb₄O(PO₄)₂ from the Materials Project", "solid PbS from the Materials Project"]}}, "structure": {"cell": {"a": 10.202, "b": 7.029, "c": 13.004, "beta": 112.93}, "sites": [["Pb", "4e", 0.0465, 0.1966, 0.4247], ["Pb", "4e", 0.2594, 0.0086, 0.7938], ["Pb", "4e", 0.2724, 0.5085, 0.7688], ["Pb", "4e", 0.3662, 0.7278, 0.0674], ["B", "4e", 0.0398, 0.7396, 0.3585], ["P", "4e", 0.3974, 0.2503, 0.1031], ["O", "4e", 0.0251, 0.126, 0.5983], ["O", "4e", 0.0347, 0.0973, 0.2123], ["O", "4e", 0.1851, 0.7484, 0.8859], ["O", "4e", 0.2098, 0.7202, 0.1639], ["O", "4e", 0.2941, 0.0821, 0.0917], ["O", "4e", 0.3242, 0.1093, 0.5055], ["O", "4e", 0.4323, 0.1417, 0.7141], ["O", "4e", 0.4627, 0.6767, 0.4022]], "relaxed_in": "r²SCAN", "starting_structure": "a measured one from the Crystallography Open Database"}, "ground_state": {"method": "r²SCAN", "program": "our DFT code", "energy_above_hull_meV_per_atom": 0, "magnetic_order": "none"}, "notes_on_the_results": {"notes": ["Charges from +4 to −2 were calculated, in a supercell of 112 atoms whose images lie 12.4 Å apart. There, at one mean-value k-point, away from Γ, VASP relaxed 32 defect structures with PBEsol, and then, with r²SCAN, the best at each charge that the defect held. A relaxation stops, often at its first step in the second functional, once it is predicted to gain under 4 meV more in the first or 8 meV in the second, and that gain is counted. One that runs out of steps may have up to 50 meV left. The size correction (after Kumagai and Oba) uses a static permittivity of 20 to 33 by axis. Of three sites it is on the one that is lowest at a charge of 0, by 0.64 and 0.90 eV in PBEsol. Its other charges were started only there, and on another site its levels may differ. Of the eight sites that O has, only three were calculated.", "Aligned by the mean electrostatic potential, HSE06's valence-band top lies 0.50 eV below r²SCAN's, and its conduction-band bottom 0.17 eV above r²SCAN's, whose gap is 3.24 eV with the supercell's settings. These values leave out spin–orbit coupling, which narrows the ground state's gap by 0.23 eV. Unless it is said below, a deep level stays put while those edges move, so its depth changes by that edge's shift.", "The level (+4/+2) takes more than one electron at once (negative U), and there the charge +3 lies 0.61 eV higher. The level (+2/0) takes more than one electron at once (negative U), and there the charge +1 lies 0.14 eV higher with its hole self-trapped (and its self-interaction taken out).", "At a charge of 0, it has 4 Pb at 2.57 to 2.69 Å and 2 O at 3.05 to 3.12 Å, where O had 4 Pb at 2.24 to 2.42 Å and 2 O at 2.95 to 2.99 Å. At a charge of +2, it has 1 O at 1.72 Å, where O had 4 Pb at 2.24 to 2.42 Å (of which 4 Pb are now 2.80 to 4.51 Å away), and lies 2.1 Å off the site, and 3 O atoms have moved 0.6 to 0.7 Å off their sites. At a charge of −2, it has 4 Pb at 2.56 to 2.68 Å and 2 O at 3.08 to 3.12 Å, where O had 4 Pb at 2.24 to 2.42 Å and 2 O at 2.95 to 2.99 Å, and 2 Pb atoms have moved 0.9 Å off their sites. At a charge of +4, it has 1 O at 1.67 Å, where O had 4 Pb at 2.24 to 2.42 Å (of which 4 Pb are now 3.12 to 5.10 Å away), and lies 2.6 Å off the site, and 5 O atoms have moved 0.6 to 0.7 Å off their sites.", "The following capture's numbers are only for information, and aren't settled, since the energy of one of its two charges isn't. At a charge of −2 the defect can capture a hole from the valence-band top, which frees 3.04 eV. The atoms then move, by 10.3 amu^½ Å in mass-weighted distance, and give 0.67 eV to phonons, so the emission peaks at 2.38 eV. Of that relaxation, 0.19 eV is the correction for the cell's size, mostly for the ions' polarisation beyond it. The motion and its forces are only those within the cell. By the forces that set off that motion, the phonons' mean energy is 40 meV, and so the Huang–Rhys factor is 17. That makes the band 0.38 eV wide at half its height in the cold, and 0.48 eV at 300 K. The two states' parabolas cross 2.1 eV up, which is the classical barrier to capture without light. Any error in HSE06's gap passes into these energies. This capture is at the level (−1/−2), 3.04 eV above the valence-band top and 0.87 eV below the conduction-band bottom. That isn't among the levels above, since the state at a charge of −1 misses being stable by 0.28 eV where it comes nearest. In that state, with one unpaired electron and 47% of the atoms' spin on one Pb, it has 4 Pb at 2.61 to 2.68 Å and 2 O at 3.06 to 3.11 Å, where O had 4 Pb at 2.24 to 2.42 Å and 2 O at 2.95 to 2.99 Å, and one Pb atom has moved 0.8 Å off its site.", "At a charge of −2, but for the move of the conduction-band bottom to HSE06's, electrons are bound hardly more deeply than in the perfect crystal, if at all, and may lie on the host. So that charge isn't counted. Whether a charge more negative than 0 is stable isn't known, since that turns on an energy that this method can't give.", "These numbers aren't settled, and are only for information. With the Fermi level at the valence-band top, the formation energy came out at −0.76 eV at a charge of +3, 4.67 eV at −1 and 7.71 eV at −2. Counted from the valence-band top, the runs put the level (0/−2) at 3.32 eV.", "With the Fermi level at the valence-band top, the formation energy is 0.36 eV at a charge of +1. By these runs that charge is never stable.", "O₂ is taken as no richer than at 1000 K and 1 bar, and all else is at 0 K. With the Fermi level less than 0.52 eV above the valence-band top its energy is below zero, so it would form until it had pushed the Fermi level back.", "At a charge of +2 and +4 it has moved so far that it is really an interstitial beside a vacancy. An electron that might trap itself beside it wasn't sought. Only the nearest neighbours are listed, so longer bonds may be left out. In such a compound of Pb, HSE06's gap may be too wide as well as too narrow, and the levels' depths err with it. The edges' error also passes into the formation energies of charged states, and of those with a shallow or localised carrier.", "The remaining notes are on the crystal's structure and ground state.", "The ground state's band edges weren't searched for again with spin–orbit coupling, so its gap with that may be too wide."], "on_the_method": {"known_error": "This sort of defect wasn't checked systematically, but donors' levels deeper than 0.1 eV were 0.4 eV from measured ones on average, and anion vacancies' 0.6 eV; formation energies were 0.5 eV off for Schottky and Frenkel pairs, nearly all in halides, and a like calculation of neutral oxygen vacancies was 0.8 eV off."}}, "run_times": {"this_property": ["Our DFT code, r²SCAN single point (56 atoms, 12 k-points): 13 s on 16 vCPUs (Intel Xeon).", "Our DFT code, HSE06 single point with band energies (56 atoms, 9 k-points, bands at 1 k-point): 5.0 min on 32 vCPUs (Intel Xeon).", "Our DFT code, r²SCAN single point with band energies (56 atoms, 24 k-points, bands at 4 k-points): 12 s on 16 vCPUs (AMD EPYC).", "Our DFT code, r²SCAN DFPT Γ-point phonons, permittivity and Born charges with their ground state (56 atoms, 12 k-points, further k-points of its own for the field's response): 3.5 min on 16 vCPUs (AMD EPYC).", "pydefect, finite-size charge corrections, 42 runs: 2 to 10 s each on 4 vCPUs, summing to 2.0 min.", "Its runs, timed or not, include those on the perfect crystal, and any on an element, but not those behind its hull of competing phases."]}}